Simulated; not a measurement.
{"formula": "Sr6MnN5", "space_group": "P6_3/mcm", "property": "lattice thermal conductivity", "of": {"temperature_K": 300}, "method": {"name": "the phonons' Boltzmann equation with three-phonon, four-phonon and isotope scattering but none by spins, and wave-like tunnelling between branches, on forces from r²SCAN", "program": "The DFT code, phono3py 4.13 and FourPhonon 1.3, with our own scripts for the force constants", "known_error": "In our test of r²SCAN near 300 K on 44 crystals that are bonded in three dimensions, it lay typically 13% above single crystals' measured values and 50% above polycrystals', and one in ten was off by a factor of 2. None of those was a metal or a magnet, or held hydrogen."}, "notes": ["The crystal is taken as perfectly ordered, and any mixing of its elements on one kind of site, as in a solid solution, would usually lower the conductivity, and greatly if their masses differ widely.", "The conductivity is a mean over directions, for the perfect lattice as it is at 0 K, whether or not that survives to this temperature.", "The force constants were fitted to the forces in 24 randomly displaced supercells, with Born charges found by perturbation theory with PBEsol+U, on the crystal as relaxed in that, with a U of 3.9 eV on Mn.", "The strongest bonds set the cubic forces' share, which says little of a loosely held atom.", "The carriers' medians are weighted by the heat that each mode carries, and that of the free path needn't be the product of the other two. These medians follow whichever modes still carry the heat, so more scattering can raise them.", "Branches are counted from the lowest at each wavevector.", "The phonons' mesh has 405 wavevectors, and a listed mode's share of the heat is that of all its equivalent wavevectors together. The modes nearest Γ also stand for the longer waves that the mesh misses, so their shares, and those of the lowest frequencies, depend on the mesh.", "Tunnelling between branches is in the conductivity, and is left out of the shares of the heat and of the medians.", "The heat capacity and the diffusivity too are the vibrations' alone.", "Wavevectors q are in the reciprocal axes of the conventional cell.", "The remaining notes are on the crystal's structure and ground state.", "r²SCAN can choose the wrong magnetic order, or give one to a crystal that really has none."], "caution": "The crystal's structure or ground state is in some doubt; see the notes after the results.", "structure": {"cell": {"a": 6.593, "c": 13.14}, "sites": [["Sr", "12k", 0.3943, 0, 0.1202], ["Mn", "2a", 0, 0, 0.25], ["N", "4d", "1/3", "2/3", 0], ["N", "6g", 0.7293, 0, 0.25]], "relaxed_in": "r²SCAN", "starting_structure": "a guess, made by putting other elements into another crystal's structure, and relaxing or resizing it with learned potentials"}, "values": {"conductivity_W_per_m_K": 2.6, "conductivity_by_axis_W_per_m_K": {"a": 2.5, "b": 2.5, "c": 3.0}, "isotopically_pure_conductivity_W_per_m_K": 2.6, "conductivity_in_100_nm_grains_W_per_m_K": 1.9, "conductivity_by_axis_within_one_100_nm_grain_W_per_m_K": {"a": 1.8, "b": 1.8, "c": 2.1}, "frequency_below_which_heat_is_carried_in_100_nm_grains_cm-1": {"50%": 64, "90%": 181}, "percent_of_heat_by_the_lowest_three_branches_in_100_nm_grains": 44, "lattice_thermal_diffusivity_mm2_per_s": 1.5, "isochoric_heat_capacity_MJ_per_m3_K": 1.76, "heat_carriers": {"median_free_path_nm": 22, "median_speed_km_per_s": 2.6, "median_lifetime_ps": 8.8, "percent_of_heat_capacity_that_carries_half_the_heat": 0.69}, "frequency_below_which_heat_is_carried_cm-1": {"50%": 46, "90%": 143}, "percent_of_heat_by_frequency_cm-1": {"0 to 25": 12, "25 to 50": 43, "50 to 75": 15, "75 to 100": 8, "100 to 125": 9, "125 to 150": 4, "150 to 175": 2, "175 to 200": 1, "200 to 225": 1, "225 to 250": 1, "over 250": 5}, "percent_of_heat_by_branch": {"1": 13, "2": 25, "3": 21, "4": 5, "5": 3, "6": 2, "7 to 72": 31}, "modes_that_carry_the_most_heat": [{"branch": 2, "at": "q = (1/9, 0, 1/5)", "equivalent_wavevectors": 12, "frequency_cm-1": 25, "speed_km_per_s": 3.1, "lifetime_ps": 53, "percent_of_heat": 8.7}, {"branch": 3, "at": "q = (1/9, 0, 0)", "equivalent_wavevectors": 6, "frequency_cm-1": 33, "speed_km_per_s": 5.1, "lifetime_ps": 26, "percent_of_heat": 7.0}, {"branch": 3, "at": "q = (0, 0, 1/5)", "equivalent_wavevectors": 2, "frequency_cm-1": 28, "speed_km_per_s": 5.4, "lifetime_ps": 64, "percent_of_heat": 5.3}, {"branch": 2, "at": "q = (1/9, 0, 0)", "equivalent_wavevectors": 6, "frequency_cm-1": 18, "speed_km_per_s": 2.7, "lifetime_ps": 66, "percent_of_heat": 5.0}, {"branch": 3, "at": "q = (1/9, 0, 1/5)", "equivalent_wavevectors": 12, "frequency_cm-1": 39, "speed_km_per_s": 4.3, "lifetime_ps": 11, "percent_of_heat": 3.4}, {"branch": 1, "at": "q = (1/9, 0, 1/5)", "equivalent_wavevectors": 12, "frequency_cm-1": 22, "speed_km_per_s": 2.6, "lifetime_ps": 24, "percent_of_heat": 2.7}, {"branch": 2, "at": "q = (1/9, 0, 2/5)", "equivalent_wavevectors": 12, "frequency_cm-1": 35, "speed_km_per_s": 3.1, "lifetime_ps": 19, "percent_of_heat": 2.4}, {"branch": 3, "at": "q = (1/9, 1/9, 2/5)", "equivalent_wavevectors": 12, "frequency_cm-1": 46, "speed_km_per_s": 2.9, "lifetime_ps": 16, "percent_of_heat": 1.7}], "heat_capacity_weighted_anharmonic_linewidth_percent_of_frequency": 3.3, "cubic_forces_at_classical_thermal_displacements_percent_of_harmonic": 18, "four_phonon_percent_of_heat_carrying_phonons_scattering": 8, "tunnelling_percent_of_conductivity": 13}, "ground_state": {"method": "r²SCAN", "program": "dft", "energy_above_hull_meV_per_atom": 11, "magnetic_order": "antiferromagnetic"}, "notes_on_the_results": {"notes": ["The forces are those of the antiferromagnetic state that was calculated, at 0 K. Its spins then have less symmetry than the crystal, so the fit averages the force constants over their domains, and misses the harmonic forces by 0.3%. Heat that the spins carry is left out, and so is their scattering of phonons. That scattering would lower the lattice's part, above all where the spins are disordered. In our test at 300 K, MnF₂, MnO and MnTe, and NiO and Fe₂O₃ with a U, came out at 0.7 to 1.4 times their measured conductivities, but Cr₂O₃ at 3.4 times.", "The conductivity would be 11% higher without four-phonon scattering, and unchanged in the relaxation-time approximation.", "Our own correction for the longest sound waves, which phono3py's mesh samples poorly, gives 12% of the conductivity.", "The grains' walls are taken to scatter every phonon. The conductivity in grains includes 0.34 W/(m K) of tunnelling, which was calculated again with the walls' scattering added to the modes' widths. The values by axis within one grain include tunnelling.", "Tunnelling isn't calculated again for the mean values without four-phonon scattering and with one isotope of each element, but is held at 0.34 W/(m K).", "By the fitted force constants, the lowest optical mode at Γ is 48 cm⁻¹, moving the atoms mostly perpendicular to c, with 96% of its kinetic energy on Sr; and the lowest mode of the waves that double the cell, at A, is 30 cm⁻¹, moving the atoms mostly perpendicular to c, with 85% of its kinetic energy on Sr. Under 40 cm⁻¹ the fit can be off by tens of cm⁻¹, and can hide a weak instability. A mode can be low because its atoms are heavy, so these shares needn't show which atom is held most loosely.", "A separate calculation of its harmonic spectrum, by frozen waves, found no imaginary mode at its own wavevectors.", "The remaining notes are on the crystal's structure and ground state.", "Without a U, the gap in r²SCAN of a compound with moments on an open d shell can be several times too narrow."]}, "run_times": {"this_property": ["Drawing of randomly displaced supercells: 2 s on 4 vCPUs (AMD EPYC).", "r²SCAN single point, 28 runs (spin-polarised): from 57 s (192 atoms, 1 k-point) to 12 min (240 atoms, 2×2×2 k-mesh) on 16 vCPUs, summing to 75 min.", "PBEsol+U single point (48 atoms, 12 k-points, spin-polarised): 43 s on 4 vCPUs (AMD EPYC).", "PBEsol+U single point (48 atoms, 54 k-points, spin-polarised): 28 s on 16 vCPUs (AMD EPYC).", "PBEsol+U relaxation (48 atoms, 12 k-points, spin-polarised, 5 steps): 25 s on 16 vCPUs (AMD EPYC).", "PBEsol+U single point with band energies, 2 runs (48 atoms, 54 k-points, spin-polarised): 44 s (bands at 13 k-points) and 83 s (bands at 40 k-points) on 16 vCPUs (AMD EPYC).", "PBEsol+U DFPT permittivity and Born charges with their ground state (48 atoms, 45 k-points, further k-points of its own for the field's response, spin-polarised): 3.0 min on 16 vCPUs (AMD EPYC).", "phono3py and FourPhonon, phonon Boltzmann transport with three-phonon scattering and randomly sampled four-phonon processes, after a fit of force constants to given forces (24 atoms, 405 three-phonon q-points): 6.9 min on 16 vCPUs (AMD EPYC).", "Together these used 24 vCPU-hours."]}}